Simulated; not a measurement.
{"formula": "SrSc2O4", "space_group": "Pnma", "property": "point defect", "of": {"defect": "Li on Sr's site"}, "method": {"name": "HSE06 supercell at one k-point, with the atoms held where r²SCAN left them after a search in PBEsol, and corrected for its size", "program": "VASP 6.6.1, with our DFT code for the band gap and the permittivities, and pydefect 0.10.1 for the correction", "known_error": "Only two deep acceptors' levels were checked, which were 0.06 and 0.13 eV deeper than measured; it binds localised holes less deeply than our study in r²SCAN, by up to 2 eV in the widest gaps."}, "notes": ["Charges from +1 to −1 were calculated, in a supercell of 84 atoms whose images lie 9.6 Å apart. There, at one mean-value k-point, away from Γ, VASP relaxed nine defect structures with PBEsol, and then, with r²SCAN, the best at each charge that the defect held. A relaxation stops, often at its first step in the second functional, once it is predicted to gain under 4 meV more in the first or 8 meV in the second, and that gain is counted. One that runs out of steps may have up to 50 meV left. The size correction (after Kumagai and Oba) uses a static permittivity of 16 to 21 by axis.", "This Li has no valence electron left to give once the defect's charge is −1, so at +1 the further holes are on the host's atoms. Only the nearest neighbours are listed, so longer bonds may be left out.", "The remaining notes are on the crystal's structure and ground state.", "The gap in r²SCAN is typically 20 to 30% too narrow, by our tests."], "caution": "Some of these results are doubtful; see the notes after them.", "values": {"host_band_gap_eV": 5.15, "stable_charges": [1, -1], "transition_levels": [{"charges": "+1/-1", "above_valence_band_eV": 0.71, "below_conduction_band_eV": 4.44}]}, "structure": {"cell": {"a": 9.696, "b": 3.186, "c": 11.295}, "sites": [["Sr", "4c", 0.2447, 0.25, 0.1537], ["Sc", "4c", 0.0697, 0.25, 0.39], ["Sc", "4c", 0.0787, 0.25, 0.8939], ["O", "4c", 0.0745, 0.25, 0.5737], ["O", "4c", 0.2925, 0.25, 0.8403], ["O", "4c", 0.3835, 0.25, 0.5205], ["O", "4c", 0.4782, 0.25, 0.2834]], "relaxed_in": "r²SCAN", "starting_structure": "a calculated one from the Alexandria database"}, "ground_state": {"method": "r²SCAN", "program": "our DFT code", "energy_above_hull_meV_per_atom": 0, "magnetic_order": "none"}, "notes_on_the_results": {"notes": ["VASP then ran HSE06 on three of the defect's structures and on the perfect cell, with the atoms held. Those are the states that were stable in r²SCAN or might become so, and the hybrid hasn't tested any other charge. The valence-band top is the perfect cell's highest level, moved by r²SCAN's step from its k-point to the true top, and the gap of 5.2 eV is HSE06's by our DFT code.", "As the Fermi level rises through the gap, the defect's charge goes from +1 to −1. (+1/−1) lies 0.71 eV above the valence-band top and 4.44 eV below the conduction-band bottom. It takes more than one electron at once (negative U), and there the charge 0 lies 0.32 eV higher.", "Counting from the valence-band top, the study from r²SCAN's energies, in the same gap, has (+1/0) at 0.52 eV; (0/−1) at 0.66 eV. That study's energy at a charge of 0 isn't plain r²SCAN's, whose self-interaction tends to spread a carrier. The trapped hole's energy is taken from its orbital, as calculated in the same structure without that carrier.", "At a charge of −1, it has 4 O at 2.12 to 2.26 Å, where Sr had 8 O at 2.52 to 2.70 Å (of which 4 O are now 3.22 to 3.57 Å away), and lies 0.9 Å off the site. At a charge of +1, it has 5 O at 1.92 to 2.69 Å, where Sr had 8 O at 2.52 to 2.70 Å (of which 3 O are now 3.02 to 3.31 Å away), and lies 0.6 Å off the site, and one O atom has moved 1.2 Å off its site, and two O have formed a bond of 1.52 Å.", "At a charge of +1, HSE06 leaves a force of 0.9 eV/Å, net of any in the perfect cell, on an atom, so that state might gain up to some tenths of an eV by relaxing. With self-interaction taken out, the study in r²SCAN traps a hole 0.66 eV from the valence-band top, at a charge of 0. Methods can differ by half an eV or more on such a carrier, even on one structure.", "HSE06 often makes so wide a gap too narrow, by a few tenths of an eV or, in the widest, by over 2 eV, so levels may lie further from one edge or both than is given, and one just inside the true gap may be missed.", "The remaining notes are on the crystal's structure and ground state.", "Only estimates put some other structures of this formula higher, so one may still be lower. They rest partly on a stored DFT result in ABINIT's r²SCAN, shifted by a fit to the scale of our DFT code's r²SCAN, and partly on a structure that a learned potential relaxed, and DFT didn't."]}, "run_times": {"this_property": ["Our DFT code, r²SCAN single point (28 atoms, 24 k-points): 12 s on 4 vCPUs (AMD EPYC).", "Our DFT code, HSE06 single point with band energies (28 atoms, 24 k-points, bands at 1 k-point): 1.9 min on 16 vCPUs (AMD EPYC).", "Our DFT code, r²SCAN single point with band energies (28 atoms, 81 k-points, bands at 4 k-points): 7 s on 16 vCPUs (AMD EPYC).", "Our DFT code, r²SCAN DFPT Γ-point phonons, permittivity and Born charges with their ground state (28 atoms, 24 k-points, further k-points of its own for the field's response): 60 s on 16 vCPUs (AMD EPYC).", "pydefect, finite-size charge corrections, 18 runs: 2 to 5 s each on 4 vCPUs (AMD EPYC), summing to 57 s.", "Its runs, timed or not, include those on the perfect crystal, and the semilocal search for the defect's structures."]}}